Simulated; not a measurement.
{"formula": "NaCd(CO3)2", "space_group": "C2/c", "property": "relaxed structure and formation energy", "method": {"name": "r²SCAN", "program": "dft", "known_error": "On oxides and halides in our tests, it missed measured formation enthalpies by 0.07 eV per atom and volumes by 1% on average. Its competing phases and elements may have used any of our builds. Put on one zero, their energies agreed within 0.13 meV per atom in nine of ten, but about one magnetic run in fifty ended in another state."}, "notes": ["A learned potential took the relaxation's first steps, and DFT finished it. No distortion of lower symmetry was looked for, except any that an order of spins or orbitals brings, so the crystal may be unstable against one.", "The hull is built from a list of measured and predicted phases of these elements, in the same method. Most of those were relaxed by a learned potential and then loosely by DFT, which in a few left the potential's cell as it was.", "The states at the Fermi level are averaged over about 0.1 eV.", "A label such as O1 counts that element's sites, in the structure's order.", "The formation energy is relative to bcc Na, hcp Cd, graphite and O₂ molecules.", "Our list of phases has no other structure of this formula, so none was compared.", "r²SCAN can give a metal moments that are too large, or that the real one lacks, and can choose the wrong order."], "caution": "Some of these results are doubtful; see the notes after them.", "structure": {"cell": {"a": 7.952, "b": 9.844, "c": 6.561, "beta": 107.92}, "sites": [["Na", "4e", 0, 0.0864, 0.25], ["Cd", "4e", 0, 0.5969, 0.25], ["C", "8f", 0.2478, 0.342, 0.2419], ["O", "8f", 0.1171, 0.4112, 0.1205], ["O", "8f", 0.1303, 0.0981, 0.6188], ["O", "8f", 0.2513, 0.2871, 0.7818]], "relaxed_in": "r²SCAN", "before_relaxation": {"source": "a calculated one from the Alexandria database", "space_group": "C2/c", "cell": {"a": 8.189, "b": 9.962, "c": 6.662, "beta": 108.27}, "sites": [["Na", "4e", 0, 0.0896, 0.25], ["Cd", "4e", 0, 0.5975, 0.25], ["C", "8f", 0.2486, 0.3435, 0.2426], ["O", "8f", 0.1167, 0.4102, 0.1225], ["O", "8f", 0.1317, 0.0943, 0.6211], ["O", "8f", 0.2478, 0.2854, 0.779]]}}, "values": {"formation_energy_eV_per_atom": -1.447, "energy_above_hull_meV_per_atom": 82, "cohesive_energy_eV_per_atom": 4.89, "band_gap_eV": 0.0, "states_at_fermi_level_per_eV_per_atom": 0.31, "unenhanced_sommerfeld_coefficient_mJ_per_K2_per_mol_of_atoms": 0.73, "density_g_per_cm3": 3.47, "volume_Å3_per_atom": 12.22, "magnetic_order": "ferromagnetic", "kind_of_order_is_decided_in_this_method": false, "net_moment_μB_per_formula_unit": 1.0, "dimensions_of_bonding": 3, "is_polar": false, "nearest_neighbours_Å": {"C–O": 1.26, "Cd–O": 2.25, "Na–O": 2.32}, "neighbours": {"Na": "6 O (2 at 2.32, 2 at 2.38 and 2 at 2.40 Å)", "Cd": "6 O (2 at 2.25, 2 at 2.32 and 2 at 2.33 Å)", "C": "3 O (1 at 1.26, 1 at 1.28 and 1 at 1.29 Å)", "O1": "1 C at 1.29 Å and 2 Cd at 2.32 and 2.33 Å", "O2": "1 C at 1.26 Å and 2 Na at 2.32 and 2.38 Å", "O3": "1 C at 1.28 Å, 1 Cd at 2.25 Å and 1 Na at 2.40 Å"}, "shortest_distances_of_other_pairs_Å": {"Na–Na": 3.69, "Cd–Cd": 3.79, "Na–Cd": 3.98}, "lowest_mixture_of_other_formulas": [{"formula": "CdCO3", "space_group": "R-3c", "share_of_atoms": 0.5, "formation_energy_eV_per_atom": -1.508, "structure_is_from": "the Materials Project"}, {"formula": "Na2C2O5", "space_group": "P-1", "share_of_atoms": 0.45, "formation_energy_eV_per_atom": -1.72, "structure_is_from": "our own calculations"}, {"formula": "O2", "space_group": "C2/m", "share_of_atoms": 0.05, "formation_energy_eV_per_atom": -0.028, "structure_is_from": "the Materials Project"}], "energy_above_that_mixture_meV_per_atom": 82}, "notes_on_the_results": {"notes": ["A rougher run with slight opposed spins ended close enough in energy to parallel spins that those may not be the lowest, so the kind of order isn't decided.", "Through its 6 O, Na shares edges with 2 Na, and corners with 2 Cd and 6 C. Through its 6 O, Cd shares edges with 2 Cd, and corners with 2 Na and 6 C. Through its 3 O, C shares corners with 3 Na and 3 Cd.", "The crystal's carriers and moments are those of holes in its anions' p bands. A functional without exact exchange spreads such holes too far, and so can a hybrid on the same symmetric structure. A real crystal would probably trap them, on single anions or in bonds between two, and not be a magnetic metal."]}, "run_times": {"relaxation_and_ground_state": ["The learned potential PET-MAD, first guess at the structure, which DFT may not use (20 atoms): 15 s on 4 vCPUs (AMD EPYC).", "r²SCAN single point, 2 runs (20 atoms): 12 s (45 k-points, spin-polarised) and 15 s (84 k-points, light settings) on 4 vCPUs (Intel Xeon).", "r²SCAN single point, 12 runs (20 atoms): from 9 s (84 k-points, spin-polarised, light settings) to 33 s (378 k-points, spin-polarised) on 16 vCPUs (Intel Xeon), summing to 3.2 min.", "r²SCAN relaxation, 2 runs (20 atoms, 160 k-points): 11 s (7 steps) and 26 s (spin-polarised, 6 steps) on 16 vCPUs.", "r²SCAN single point with band energies, 2 runs (20 atoms, 378 k-points, spin-polarised): 35 s (bands at 15 k-points) and 47 s (bands at 264 k-points) on 16 vCPUs (Intel Xeon).", "Together these used 87 vCPU-minutes."]}}